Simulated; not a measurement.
{"material": "amorphous Sb₃₂Ge₁₃Te₅₅", "nominal_atomic_percent": {"Ge": 13.0, "Sb": 32.0, "Te": 55.0}, "how_its_cells_were_made": "A learned potential (a NEP) cooled 6 melts of about 100 atoms (starting temperature 1200 K) at 0.7 to 6.3 K/ps, under 0.3 GPa, and another, PET-MAD, annealed them. VASP, in r²SCAN+rVV10 without spin, then relaxed each glass's atoms and volume at 0 K. The melts were cooled under a load, which was chosen to bring six trial glasses near their measured densities. So fast a quench leaves more disorder than a real glass has, and the composition may really crystallise or unmix.", "cell": "Number 1 of 6. One cell's values scatter about the glass's.", "atoms_in_the_cell": {"Ge": 13, "Sb": 32, "Te": 55}, "structure": {"method": "A learned potential's quench, last relaxed in r²SCAN+rVV10 by our DFT code.", "cubic_cell_side_angstrom": 15.015, "positions_angstrom": {"Ge": [[1.96, 1.49, 3.42], [4.27, 0.01, 5.28], [5.34, 5.18, 13.26], [13.48, 10.15, 1.84], [5.62, 2.2, 7.89], [2.13, 4.42, 6.1], [12.94, 2.11, 10.95], [2.56, 6.02, 10.82], [10.94, 7.31, 7.85], [10.52, 12.02, 0.41], [14.48, 6.82, 8.95], [0.2, 11.75, 6.5], [2.39, 14.4, 6.88]], "Sb": [[7.13, 7.35, 2.48], [10.17, 11.55, 8.4], [1.9, 9.18, 3.97], [0.63, 9.6, 11.03], [5.69, 6.19, 6.66], [12.15, 4.29, 2.46], [13.22, 7.07, 14.54], [7.55, 2.21, 4.38], [13.32, 3.54, 8.0], [7.3, 10.18, 6.81], [5.24, 9.39, 3.52], [12.2, 12.18, 10.43], [10.93, 6.53, 1.15], [8.07, 13.39, 1.01], [6.76, 10.55, 10.78], [9.42, 1.76, 8.43], [4.07, 8.8, 13.45], [6.91, 11.17, 14.52], [9.93, 9.97, 3.8], [1.96, 2.21, 9.74], [6.31, 0.76, 1.58], [0.53, 12.9, 0.93], [12.02, 5.7, 12.2], [8.46, 13.85, 11.38], [1.69, 1.99, 14.61], [1.81, 5.29, 1.99], [10.35, 2.34, 1.18], [1.97, 13.23, 11.9], [12.85, 14.75, 7.23], [9.11, 0.11, 13.92], [7.54, 3.48, 13.46], [8.17, 5.53, 10.45]], "Te": [[12.35, 9.81, 14.36], [14.99, 4.32, 0.02], [11.32, 14.91, 10.47], [0.63, 8.12, 1.7], [8.04, 4.04, 1.19], [0.44, 3.76, 4.02], [3.22, 10.68, 10.96], [9.35, 6.47, 12.87], [4.23, 2.64, 5.35], [5.81, 12.89, 12.23], [11.44, 9.75, 6.66], [3.81, 0.12, 9.1], [12.49, 8.22, 10.0], [12.11, 3.0, 13.33], [6.81, 14.95, 6.02], [4.32, 4.67, 8.68], [1.85, 12.01, 3.33], [4.53, 10.76, 1.11], [5.31, 7.11, 11.39], [3.79, 6.1, 4.51], [6.53, 12.29, 8.55], [8.73, 7.16, 4.87], [8.46, 7.9, 8.95], [0.25, 0.83, 11.68], [5.71, 1.25, 13.84], [3.57, 2.87, 1.62], [11.89, 2.15, 5.96], [1.53, 7.57, 12.98], [4.24, 14.19, 2.75], [6.79, 11.59, 4.39], [11.74, 14.16, 14.36], [10.32, 13.63, 6.53], [10.24, 4.69, 4.53], [14.39, 13.79, 5.05], [7.28, 1.51, 10.3], [2.89, 13.74, 14.56], [4.61, 6.6, 0.34], [9.78, 0.71, 3.49], [8.72, 9.27, 1.12], [1.76, 7.98, 8.7], [14.83, 11.74, 12.95], [2.78, 11.75, 6.93], [4.8, 8.89, 6.96], [11.58, 12.15, 2.85], [7.95, 3.68, 6.85], [9.32, 10.96, 11.96], [12.14, 8.13, 3.19], [14.95, 0.64, 1.64], [14.55, 9.4, 5.57], [14.67, 12.31, 9.03], [0.53, 1.81, 7.3], [10.55, 4.14, 9.65], [13.83, 5.94, 6.59], [14.95, 4.82, 10.62], [3.34, 3.71, 12.43]]}}, "density": {"method": "The volume that VASP's r²SCAN+rVV10 gave after the learned potential's quench.", "known_error": "It was about 4% under the measured density in 32 chalcogenide glasses and films.", "g_per_cm3": 5.82}, "thermal_conductivity": {"method": "Calculated by the harmonic theory of Allen and Feldman, in r²SCAN+rVV10 without spin, by our plane-wave PAW DFT code. That relaxed the cell's atoms again at its volume, to 0.003 eV/Å, and found its force constants by perturbation theory, at 300 eV and Γ. They were interpolated to 4×4×4 wavevectors. The long-ranged forces of the Born charges are left out in this cell, where the filled and empty levels at that k-point, which may be a defect's, lie within 0.5 eV, and the levels there are smeared by 0.05 eV. A mode's diffusivity sums its couplings to the others by the heat flux, and we gave that sum's delta function a Gaussian's standard deviation of 0.27 meV, which is four spacings of the lower half of the modes. The modes have Bose–Einstein statistics, and the structure is frozen at every temperature. Anharmonicity, the long free paths of sound waves, any electrons' heat and a film's interfaces are left out.", "known_error": "It usually reads low, and it failed its check on changes. For about 35 chalcogenide glasses and films at room temperature, it gave a median of about 0.75 of the measured value, and 0.6 to 1.15 for eight in ten. Most bulk selenides read about 0.7, as did Ge₂Sb₂Te₅, the best-measured film, while one laboratory's films and two Te-rich glasses mostly read high. It followed the changes among bulk Ge–Ga–Se glasses, but among like tellurides it did worse than assuming none. Other temperatures are unchecked, and many such glasses soften or crystallise below 600 K.", "at_300_k_w_per_m_k": 0.166, "along_x_y_and_z_at_300_k_w_per_m_k": [0.16, 0.178, 0.159], "by_temperature_w_per_m_k": {"100 K": 0.154, "150 K": 0.161, "200 K": 0.164, "250 K": 0.165, "300 K": 0.166, "400 K": 0.166, "500 K": 0.167, "600 K": 0.167}}, "notes_on_the_results": {"remarks": ["5 of the 6 melts showed Bragg peaks at first, and ended amorphous only when cooled again, faster."]}, "run_times": ["r²SCAN+rVV10 relaxation, perturbation theory and Allen–Feldman sums in our DFT code (100 atoms): 2,569 s on 16 vCPUs (AMD EPYC)."]}